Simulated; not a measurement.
{"formula": "LiSi2N3", "space_group": "Cmc2_1", "property": "point defect", "of": {"defect": "Si on N's site", "site": ["N", "4a", 0, 0.2255, 0.5666]}, "method": {"name": "HSE06 supercell at one k-point, with the atoms held where r²SCAN left them after a search in PBEsol, and corrected for its size, with a higher spin's energy counted from its closed shell's by a second code", "program": "VASP 6.6.1, with our DFT code for the band gap and the permittivities, our DFT code for the energy of a higher spin against its closed shell, and pydefect 0.10.1 for the correction", "known_error": "This sort of defect wasn't checked systematically, but donors' levels deeper than 0.1 eV were 0.3 eV from measured ones on average, and anion vacancies' 0.5 eV. None of those checks against measurement had a state whose energy was counted from its closed shell's by a second code, as one is here."}, "notes": ["The remaining notes are on the crystal's structure and ground state.", "The gap in r²SCAN is typically 20 to 30% too narrow, by our tests."], "caution": "Some of these results are doubtful; see the notes after them.", "structure": {"cell": {"a": 9.206, "b": 5.286, "c": 4.778}, "sites": [["Li", "4a", 0, 0.159, 0], ["Si", "8b", 0.1658, 0.3366, 0.4875], ["N", "4a", 0, 0.2255, 0.5666], ["N", "8b", 0.1981, 0.3606, 0.126]], "relaxed_in": "r²SCAN", "starting_structure": "a calculated one from the Materials Project"}, "values": {"host_band_gap_eV": 6.51, "stable_charges": [3, 2, 1, 0, -1], "further_charges_may_be_stable": true, "transition_levels": [{"charges": "+3/+2", "above_valence_band_eV": null, "below_conduction_band_eV": null}, {"charges": "+2/+1", "above_valence_band_eV": 1.84, "below_conduction_band_eV": 4.67}, {"charges": "+1/0", "above_valence_band_eV": null, "below_conduction_band_eV": null}, {"charges": "0/-1", "above_valence_band_eV": 3.39, "below_conduction_band_eV": 3.12}]}, "ground_state": {"method": "r²SCAN", "program": "our DFT code", "energy_above_hull_meV_per_atom": 0, "magnetic_order": "none"}, "notes_on_the_results": {"notes": ["Charges from +3 to −1 were calculated, in a supercell of 96 atoms whose images lie 10.6 Å apart. There, at one mean-value k-point, away from Γ, VASP relaxed 16 defect structures with PBEsol, and then, with r²SCAN, the best at each charge that the defect held. A relaxation stops, often at its first step in the second functional, once it is predicted to gain under 4 meV more in the first or 8 meV in the second, and that gain is counted. One that runs out of steps may have up to 50 meV left. The size correction (after Kumagai and Oba) uses a static permittivity of 7.7 to 9.5 by axis. Of two sites it is on the one that is lowest at a charge of −1, by 0.60 eV in PBEsol. Its other charges were started only there, and on another site its levels may differ.", "VASP then ran HSE06 on five of the defect's structures and on the perfect cell, with the atoms held. Those are the states that were stable in r²SCAN or might become so, and the hybrid hasn't tested any other charge. The valence-band top is the perfect cell's highest level, moved by r²SCAN's step from its k-point to the true top, and the gap of 6.5 eV is HSE06's by our DFT code.", "As the Fermi level rises through the gap, the defect's charge seems to go from +3 to +2, then +1, then 0, then −1. (+2/+1) lies 1.84 eV above the valence-band top and 4.67 eV below the conduction-band bottom. (0/−1) lies 3.39 eV above the valence-band top and 3.12 eV below the conduction-band bottom.", "At a charge of −1, it has 2 Si at 2.11 Å and 2 Li at 2.24 to 2.32 Å, where N had 2 Si at 1.68 Å and 2 Li at 2.06 to 2.10 Å, and lies 0.6 Å off the site. At a charge of 0, with one unpaired electron and 55% of the atoms' spin on one Si, it has 2 Si at 2.16 Å and 2 Li at 2.27 to 2.41 Å, where N had 2 Si at 1.68 Å and 2 Li at 2.06 to 2.10 Å, and lies 0.5 Å off the site. At a charge of +1, with two unpaired electrons and 49% of the atoms' spin on one Si, it has 2 Si at 2.17 Å and 2 Li at 2.36 to 2.41 Å, where N had 2 Si at 1.68 Å and 2 Li at 2.06 to 2.10 Å, and lies 0.5 Å off the site. At a charge of +2, with one unpaired electron and 59% of the atoms' spin on one Si, it has 1 N at 1.94 Å, 2 Si at 2.29 Å and 1 Li at 2.32 Å, where N had 2 Si at 1.68 Å and 2 Li at 2.06 to 2.10 Å (of which 1 Li is now 2.41 Å away), and lies 0.8 Å off the site, and 2 Li atoms have moved 0.7 to 0.8 Å away from the defect's site. At a charge of +3, it has 1 N at 1.83 Å, where N had 2 Si at 1.68 Å and 2 Li at 2.06 to 2.10 Å (of which 2 Li are now 2.39 to 2.45 Å away and 2 Si are now 2.34 Å away), and lies 0.8 Å off the site, and 2 Li atoms have moved 0.8 to 1.0 Å away from the defect's site.", "Where a closed shell's last filled and first empty orbitals lay close in energy and were at least partly localised, our DFT code relaxed it in r²SCAN both without spin and as a triplet. For the charge of +1, where they lay 0.84 eV apart, the triplet was then relaxed in VASP too, and there it lies 0.19 eV lower than the closed shell, and so takes its place. Our DFT code then ran HSE06 on both spins, each held at its own structure in r²SCAN. The higher spin's energy is VASP's for the closed shell plus our DFT code's difference, and its atoms' spins are our DFT code's, by Hirshfeld's partition. In HSE06 the triplet at +1 is 0.08 eV lower than the closed shell, and takes its place. That is too near for HSE06 to settle the spin. No state with opposed spins and no net moment was sought.", "Each charge's spin was chosen at a k-point that splits degenerate levels, and in PBEsol unless another came close there or a triplet was run as above, so a higher one may be the true one. Only the nearest neighbours are listed, so longer bonds may be left out.", "The study in r²SCAN has these doubts, which the hybrid hasn't tested. A separate search, for the crystal's doping limits, found this defect lower, with a formation energy at the valence-band top of −1.34 eV at a charge of +5 and 20.85 eV at −3, though perhaps on another site. So a stable charge or a level may be missing or wrong here.", "HSE06 often makes so wide a gap too narrow, by a few tenths of an eV or, in the widest, by over 2 eV, so levels may lie further from one edge or both than is given, and one just inside the true gap may be missed.", "With two or more holes, this defect may have a lower structure than the search found, since the atoms around it can then bond or move in more ways than were tried. So the values that this is likeliest to change aren't given, and the others are for the structures that were found."]}, "run_times": {"this_property": ["Our DFT code, r²SCAN single point (12 atoms, 96 k-points): 4 s on 4 vCPUs (Intel Xeon 6975P-C).", "Our DFT code, HSE06 single point with band energies (12 atoms, 48 k-points, bands at 6 k-points): 32 s on 16 vCPUs (AMD EPYC).", "Our DFT code, r²SCAN single point with band energies (12 atoms, 216 k-points, bands at 4 k-points): 13 s on 4 vCPUs (Intel Xeon).", "Our DFT code, r²SCAN DFPT Γ-point phonons, permittivity and Born charges with their ground state (12 atoms, 96 k-points, further k-points of its own for the field's response): 46 s on 4 vCPUs (Intel Xeon 6975P-C).", "pydefect, finite-size charge corrections, 24 runs: 2 to 4 s each on 4 vCPUs, summing to 62 s.", "Our DFT code, r²SCAN relaxation of a supercell's atoms, to compare its spins, 2 runs (96 atoms, 1 k-point): 31 s (2 steps) and 11 min (spin-polarised, 7 steps) on 4 vCPUs (Intel Xeon).", "Our DFT code, HSE06 single point of a supercell, to compare its spins, 2 runs (96 atoms, 1 k-point): 2.7 min and 6.6 min (spin-polarised) on 4 vCPUs (Intel Xeon).", "Its runs, timed or not, include those on the perfect crystal, and the semilocal search for the defect's structures."]}}